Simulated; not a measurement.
{"formula": "CaMg30ZnO32", "space_group": "P4/mmm", "property": "relaxed structure and formation energy", "method": {"name": "r²SCAN", "program": "dft", "known_error": "On oxides and halides in our tests, it missed measured formation enthalpies by 0.07 eV per atom and volumes by 1% on average. Its competing phases and elements may have used any of our builds. Put on one zero, their energies agreed within 0.13 meV per atom in nine of ten, but about one magnetic run in fifty ended in another state."}, "notes": ["A learned potential took the relaxation's first steps, and DFT finished it. No distortion of lower symmetry was looked for, except any that an order of spins or orbitals brings, so the crystal may be unstable against one.", "The hull is built from a list of measured and predicted phases of these elements, in the same method. Most of those were relaxed by a learned potential and then loosely by DFT, which in a few left the potential's cell as it was.", "A label such as Mg1 counts that element's sites, in the structure's order.", "The formation energy is relative to fcc Ca, hcp Mg, hcp Zn and O₂ molecules.", "The gap in r²SCAN is typically 20 to 30% too narrow, by our tests."], "caution": "Some of these results are doubtful; see the notes after them.", "structure": {"cell": {"a": 8.467, "c": 8.448}, "sites": [["Ca", "1a", 0, 0, 0], ["Mg", "1c", 0.5, 0.5, 0], ["Mg", "1d", 0.5, 0.5, 0.5], ["Mg", "2e", 0, 0.5, 0.5], ["Mg", "2f", 0, 0.5, 0], ["Mg", "4j", 0.253, 0.253, 0], ["Mg", "4k", 0.2502, 0.2502, 0.5], ["Mg", "8s", 0.2535, 0, 0.2533], ["Mg", "8t", 0.2503, 0.5, 0.2504], ["Zn", "1b", 0, 0, 0.5], ["O", "2g", 0, 0, 0.2619], ["O", "2h", 0.5, 0.5, 0.2504], ["O", "4i", 0, 0.5, 0.2516], ["O", "4l", 0.2624, 0, 0], ["O", "4m", 0.2563, 0, 0.5], ["O", "4n", 0.2522, 0.5, 0], ["O", "4o", 0.251, 0.5, 0.5], ["O", "8r", 0.2497, 0.2497, 0.2501]], "relaxed_in": "r²SCAN", "before_relaxation": {"source": "a calculated one from the Materials Project", "space_group": "P4/mmm", "cell": {"a": 8.569, "c": 8.555}, "sites": [["Ca", "1a", 0, 0, 0], ["Mg", "1c", 0.5, 0.5, 0], ["Mg", "1d", 0.5, 0.5, 0.5], ["Mg", "2e", 0, 0.5, 0.5], ["Mg", "2f", 0, 0.5, 0], ["Mg", "4j", 0.2527, 0.2527, 0], ["Mg", "4k", 0.25, 0.25, 0.5], ["Mg", "8s", 0.2533, 0, 0.2529], ["Mg", "8t", 0.25, 0.5, 0.2503], ["Zn", "1b", 0, 0, 0.5], ["O", "2g", 0, 0, 0.261], ["O", "2h", 0.5, 0.5, 0.2501], ["O", "4i", 0, 0.5, 0.2518], ["O", "4l", 0.2622, 0, 0], ["O", "4m", 0.2565, 0, 0.5], ["O", "4n", 0.2523, 0.5, 0], ["O", "4o", 0.2506, 0.5, 0.5], ["O", "8r", 0.2495, 0.2495, 0.25]]}}, "values": {"formation_energy_eV_per_atom": -2.92, "energy_above_hull_meV_per_atom": 19, "cohesive_energy_eV_per_atom": 5.2, "band_gap_eV": 4.96, "density_g_per_cm3": 3.69, "volume_Å3_per_atom": 9.46, "magnetic_order": "none", "dimensions_of_bonding": 3, "is_polar": false, "nearest_neighbours_Å": {"Mg–O": 2.01, "Zn–O": 2.01, "Ca–O": 2.21}, "neighbours": {"Ca": "6 O (2 at 2.21 and 4 at 2.22 Å) [CaO₆ octahedron]", "Mg1, Mg2, Mg3, Mg4, Mg6 and Mg7": "6 O at 2.01 to 2.15 Å [MgO₆ octahedron, angles 88 to 94°]", "Mg5 and Mg8": "6 O at 2.09 to 2.14 Å [MgO₆ octahedron, angles 88 to 94°]", "Zn": "6 O (2 at 2.01 and 4 at 2.17 Å) [ZnO₆ octahedron]", "O1": "1 Zn at 2.01 Å, 4 Mg at 2.15 Å and 1 Ca at 2.21 Å", "O2, O3, O6, O7 and O8": "6 Mg at 2.09 to 2.14 Å", "O4": "5 Mg (1 at 2.01 and 4 at 2.14 Å) and 1 Ca at 2.22 Å", "O5": "5 Mg (1 at 2.06, 2 at 2.08 and 2 at 2.12 Å) and 1 Zn at 2.17 Å"}, "shortest_distances_of_other_pairs_Å": {"Mg–Mg": 2.95, "Mg–Zn": 2.99, "Ca–Mg": 3.03}, "lowest_mixture_of_other_formulas": [{"formula": "MgO", "space_group": "Fm-3m", "share_of_atoms": 0.938, "formation_energy_eV_per_atom": -2.973, "structure_is_from": "the Materials Project"}, {"formula": "CaO", "space_group": "Fm-3m", "share_of_atoms": 0.031, "formation_energy_eV_per_atom": -3.219, "structure_is_from": "the Materials Project"}, {"formula": "ZnO", "space_group": "P6_3mc", "share_of_atoms": 0.031, "formation_energy_eV_per_atom": -1.636, "structure_is_from": "the Materials Project"}], "energy_above_that_mixture_meV_per_atom": 19}, "notes_on_the_results": {"notes": ["Through its 6 O, Ca shares edges with 12 Mg, and corners with 4 Mg and 2 Zn. Through its 6 O, each Mg shares edges with 0 to 1 Ca, 10 to 12 Mg and 0 to 1 Zn, and corners with 0 to 2 Ca, 4 to 6 Mg (Mg–O–Mg 176 to 180°) and 0 to 2 Zn. Through its 6 O, Zn shares edges with 12 Mg, and corners with 2 Ca and 4 Mg.", "No moments survive from a start with parallel spins.", "Whether the band gap is direct is left open, since the calculated cell is nearly 32 copies of a smaller one, whose bands it folds together."]}, "run_times": {"relaxation_and_ground_state": ["The learned potential PET-MAD, first guess at the structure, which DFT may not use (64 atoms): 16 s on 4 vCPUs (Intel Xeon).", "r²SCAN single point, 2 runs (64 atoms): 22 s (5×5×5 k-mesh) and 25 s (3×3×3 k-mesh, spin-polarised) on 16 vCPUs (Intel Xeon).", "r²SCAN relaxation (64 atoms, 3×3×3 k-mesh, 6 steps): 14 s on 16 vCPUs (Intel Xeon).", "r²SCAN single point with band energies, 2 runs (64 atoms, 3×3×3 k-mesh): 21 s (bands at 28 k-points) and 30 s (bands at 52 k-points) on 16 vCPUs.", "Together these used 31 vCPU-minutes."]}}